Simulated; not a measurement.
{"formula": "Ca3Cr2O7", "space_group": "I4/mmm", "property": "Bader charges", "method": {"name": "r²SCAN+U (U = 1 eV on Cr), with Bader's analysis of the density", "program": "our DFT code", "known_error": "In our tests on over 100 crystals, our DFT code's and VASP's mean charges of an element differed by 0.01 e in the median, and by about 0.3 e at most, in perchlorates, where our DFT code's match a calculation with all the electrons."}, "notes": ["Sites are numbered by element in the order of the structure's list, and are given only where an element's atoms differ by 0.05 e or more.", "A Bader charge is not an oxidation state: in a salt it's usually smaller, and in an alloy it also counts how the atoms share the space.", "Our own script averages the atoms' charges, and gives any maximum of the density on a bond between two like atoms of a non-metal or metalloid to those atoms.", "The remaining notes are on the crystal's structure and ground state.", "r²SCAN+U can choose the wrong magnetic order, or give one to a crystal that really has none."], "caution": "The crystal's structure or ground state is in some doubt; see the notes after the results.", "structure": {"cell": {"a": 3.781, "c": 18.906}, "sites": [["Ca", "2a", 0, 0, 0], ["Ca", "4e", 0, 0, 0.1821], ["Cr", "4e", 0, 0, 0.401], ["O", "2b", 0, 0, 0.5], ["O", "4e", 0, 0, 0.3024], ["O", "8g", 0, 0.5, 0.0973]], "relaxed_in": "r²SCAN+U (U = 1 eV on Cr)", "starting_structure": "a guess, made by putting other elements into a known structure and scaling its cell"}, "values": {"mean_charges_e": {"Ca": 1.61, "Cr": 2.08, "O": -1.28}, "charges_of_unlike_sites_e": {"O1": -1.21, "O2": -1.31, "O3": -1.29}, "mean_basin_volumes_Å3": {"Ca": 11.6, "Cr": 6.4, "O": 12.5}}, "ground_state": {"method": "r²SCAN+U", "program": "our DFT code", "energy_above_hull_meV_per_atom": 56, "magnetic_order": "antiferromagnetic", "kind_of_order_is_decided_in_this_method": false}, "notes_on_the_results": {"notes": ["The remaining notes are on the crystal's structure and ground state.", "Another structure of this formula, one from Alexandria in space group Cmc2_1, lies 21 meV per atom below the crystal.", "The magnetic order is undecided, since a last start reached a state below the one that is given, and no other orders were tried there.", "Relaxed from bonds that are long and short in turn from ion to ion, which the starting structure's symmetry forbids, the crystal reaches a state with parallel spins that lies 61 meV per Cr below the state that is given, with a gap of about 0.5 eV. That shifts atoms by up to 0.36 Å, and the gain includes any tilts or other moves that come with it. So it would distort, and the values are the undistorted crystal's.", "In our tests on oxides of tetravalent or pentavalent Cr, so narrow a gap in r²SCAN with a U was typically a quarter of HSE06's. So it may be several times too narrow, though the only one that we could set against measurement was too wide."]}, "run_times": {"this_property": ["Our DFT code, r²SCAN+U single point with Bader charges (24 atoms, 189 k-points, spin-polarised): 37 s on 16 vCPUs (AMD EPYC)."]}}